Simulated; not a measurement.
{"formula": "Fe2Ge", "space_group": "I4/mmm", "property": "orbital make-up of the electronic states", "method": {"name": "r²SCAN, with Löwdin's projections of the states", "program": "our DFT code", "known_error": "In our tests on 61 crystals, our DFT code and VASP agreed within 0.05 eV on a centre and 1 point on a share nine times in ten, but another choice of orbitals often changes a share by 10 to 60% of itself, and typically moves a centre by 0.1 eV, or by 0.3 for an early metal's d and 0.7 for a metal's p."}, "notes": ["Our DFT code projects the states on free atoms' orbitals, made orthogonal by Löwdin's method, and our own script averages over energy, so counts and shares are approximate.", "A shell's centre is the mean energy of the middle 80% of its filled states, over all its element's atoms, and its marks are the means around their 10% and 90% points. Its count includes its share of the bonds, so a formally empty shell has one too.", "Energies are from the Fermi level, and states are counted down to −12 eV, or −17 for Ge 4s and Ge 4p. A shell may have gaps between its marks, so its centre is a mean and needn't be a level. Weight in a distant band can pull a mark far out, and the centre too.", "Densities of states are of both spins, and are converged to about 5%, except beside narrow peaks and in dips. Those at the Fermi level are averaged over about 0.1 eV, so beside a steep edge they take in its tail.", "The rest of the states lies in shells that aren't named, such as most elements' outer s, or in no orbital, as between the atoms. Most metals' empty p shells aren't projected on, so their neighbours' counts and shares take in part of that weight.", "The remaining notes are on the crystal's structure and ground state.", "r²SCAN puts the magnetic metals Cr, Fe and Co too low in energy beside many of their compounds, so one that has been made can seem unstable, most of all where that element is among its competing phases.", "r²SCAN can give a metal moments that are too large, or that the real one lacks, and can choose the wrong order."], "values": {"filled_shells": {"Fe 3d": {"electrons_per_atom": 6.8, "centre_eV": -3.0, "lower_mark_eV": -5.1, "upper_mark_eV": -1.2}, "Ge 4s": {"electrons_per_atom": 1.5, "centre_eV": -9.73, "lower_mark_eV": -12.0, "upper_mark_eV": -3.4}, "Ge 4p": {"electrons_per_atom": 3.2, "centre_eV": -4.62, "lower_mark_eV": -7.9, "upper_mark_eV": -1.4}}, "states_at_the_fermi_level_per_eV_per_atom": 0.59, "mean_states_per_eV_per_atom_in_ranges_from_the_fermi_level": {"−1.5 to 0 eV": 0.56, "−0.3 to 0 eV": 0.44, "0 to 0.3 eV": 0.68, "0 to 1.5 eV": 0.8}, "shares_at_the_fermi_level_percent": {"Fe 3d": 74, "Ge 4p": 15, "Ge 4s": 3, "the rest": 8}, "states_at_the_fermi_level_per_eV_per_atom_of_its_element": {"Fe 3d": 0.65, "Ge 4s": 0.061, "Ge 4p": 0.27}}, "structure": {"cell": {"a": 3.133, "c": 7.755}, "sites": [["Fe", "4e", 0, 0, 0.3303], ["Ge", "2a", 0, 0, 0]], "relaxed_in": "r²SCAN", "starting_structure": "a calculated one from the Alexandria database"}, "ground_state": {"method": "r²SCAN", "program": "our DFT code", "energy_above_hull_meV_per_atom": 86, "magnetic_order": "ferromagnetic"}, "notes_on_the_results": {"notes": ["Within 1.5 eV of the Fermi level the density of states, per eV and atom and averaged over about 0.1 eV, is highest (1.47) at the upper end of that range. Within 1.5 eV of the Fermi level it is lowest (0.32) at −0.35 eV."]}, "run_times": {"this_property": ["Our DFT code, r²SCAN single point with density of states (3 atoms, 12×12×12 k-mesh, 23×23×23 k-mesh for the density of states, spin-polarised): 13 s on 16 vCPUs (AMD EPYC)."]}}